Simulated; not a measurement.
{"material": "amorphous SiO₂/largely crystalline HfO₂ with an oxide layer of 50% Gd and 50% Ge", "family": "dipole layers between amorphous silica and largely crystalline hafnia", "design": {"dopant": "Ge", "codopant": "Gd", "share": 50}, "added_cations_1e14_per_cm2": {"Gd": 3.63, "Ge": 3.63}, "method": "Learned potentials made this structure. NEP89 quenched the two films, and PET-MAD relaxed them, and then, with every mass set to 25 u, melted the middle of the stack at 5000 K, held it at 3200 K for 4.5 ps, cooled it to 1400 K in 9 ps and then to 100 K, and relaxed it. r²SCAN in VASP at 420 eV (PAW, Γ point, dipole correction) then relaxed it for up to 12 steps, towards 0.12 eV/Å. Atoms tagged 0 stayed where the potentials put them, and those tagged 2 moved as one body. A threshold shift is the vacuum step of a blank, which is the same stack with a layer of HfO₂, less this stack's. The learned potential is poor for open 4f shells, so it melted Y in place of Gd, and only the DFT relaxation tells the two apart. There Gd is trivalent, with its 4f electrons held in the core, so their levels are left out of the gap. Our DFT code has no PAW file of Eu, Gd or Yb with 4f in the core, so VASP calculated these cells. The undoped ones are our DFT code's.", "check_against_measurements": "This method missed its check: for six elements, differences between mean shifts were 0.32 V off, where 0.25 was allowed and predicting no change gives 0.44. That supports a large change's direction, and not its size. The other quantities are unchecked. Measured with Gd alone, in other stacks: about −0.35 V from a cap of unknown dose, though +0.11 V without the gate's silicon overlayer (Caraveo-Frescas et al., Applied Physics Letters, 2012). No measured shift was compared for Ge.", "limits": "There is no silicon channel, gate metal or fixed charge, and the layer was put at the interface by hand. The potentials have no explicit long-range electrostatics. PET-MAD's energies favour large dipoles more than r²SCAN's do, so it probably exaggerates differences between layers. The slab's free faces can set its gap. The melt's height is fixed by an assumed volume for each oxide, which the added thickness mostly repeats.", "note": "This is one small glass. Its step scatters from glass to glass by 0.6 to 1.2 V, depending on the layer, so only the mean of many is a prediction. A state's shares are of its weight inside VASP's PAW spheres, and another division would give other shares.", "zero_of_the_shifts": "The blank only adds HfO₂ to HfO₂, which should shift nothing, yet its vacuum step lies 0.26 ± 0.05 V from that of the stack with no layer, for an unknown cause. So the zero of these shifts is unsure by about that much, and those from the blank were mostly more negative than the measured ones.", "threshold_shift_of_all_cells_V": {"mean": -0.28, "standard_error": 0.069, "cells": 125, "mean_from_the_stack_with_no_layer": -0.024}, "r2SCAN": {"vacuum_step_hafnia_less_silica_eV": -0.47, "slab_gap_eV": 3.32, "highest_filled_state_shares": {"Si": 0.0, "O": 0.94, "Hf": 0.06, "Gd": 0.0, "Ge": 0.0}, "lowest_empty_state_shares": {"Si": 0.05, "O": 0.49, "Hf": 0.07, "Gd": 0.07, "Ge": 0.33}, "threshold_shift_V": -0.935, "largest_force_left_eV_per_angstrom": 0.087, "dopants": {"Gd": {"effective_coordination_number": 4.73, "oxygen_bond_angstrom": 2.237, "share_of_its_oxygens_on_Si": 0.4, "share_of_its_oxygens_on_Hf": 0.7}, "Ge": {"effective_coordination_number": 4.17, "oxygen_bond_angstrom": 1.768, "share_of_its_oxygens_on_Si": 0.31, "share_of_its_oxygens_on_Hf": 0.56}}, "Si_O_Si_bridges": 41, "oxygens_on_one_Si": 14, "O_O_bonds": 0}, "structure_from_the_learned_potentials": {"cell_angstrom": [10.5, 10.5, 29.0], "elements": "Si O Si O O Si Si O Si O O O O Si O Si O O O O Si O Si O O Si Si Si O O O O Si O O Si O O O Si O O O Si O Si O O O O O O O Si Si O O O O O O O Si Si Si O Si O O Si O O O Hf O O O Hf Hf O Hf O O O O O O O O O O Hf O O O Hf O O O Hf O O O O O Hf O O O Hf O Hf O Hf Hf O Hf O O O O O Hf Hf O Hf Hf O O O Hf O Hf Hf O O Hf O O O Hf O Hf Hf O Gd Gd Gd O O Ge O O O O O O O Ge O Ge O Ge O O Gd", "tags": "0000110001101111111110100001111010101101010011010100110011100000000011001221112122121221222111111121221122212212212212111222111122122112212221111111111111111111111111", "positions_angstrom": [[4.75, 7.036, 8.551], [2.42, 5.132, 5.806], [0.911, 1.338, 6.07], [9.968, 1.146, 5.301], [8.584, 0.107, 11.852], [7.446, 5.705, 9.248], [4.015, 5.354, 6.183], [6.361, 6.863, 8.761], [9.177, 10.267, 5.734], [10.228, 8.397, 9.559], [6.124, 0.1, 12.333], [8.077, 5.046, 7.904], [2.626, 3.892, 12.655], [3.483, 0.907, 10.385], [6.854, 4.445, 10.127], [1.037, 8.388, 13.062], [3.031, 4.409, 10.16], [1.971, 4.641, 15.046], [4.355, 0.942, 9.032], [2.221, 8.654, 9.297], [1.637, 4.608, 9.341], [4.184, 5.686, 7.792], [3.087, 8.465, 10.644], [8.884, 2.545, 8.016], [4.571, 6.675, 5.395], [6.017, 2.934, 6.158], [1.333, 4.062, 6.399], [7.17, 0.95, 11.438], [1.398, 8.026, 14.611], [10.406, 5.446, 16.308], [3.678, 9.929, 11.0], [9.097, 10.41, 7.374], [2.843, 3.507, 14.206], [2.568, 8.235, 5.414], [5.062, 4.303, 11.906], [8.727, 3.839, 7.043], [10.109, 7.844, 12.633], [6.884, 0.87, 9.823], [7.56, 3.459, 5.954], [0.928, 4.179, 16.216], [10.188, 4.301, 6.406], [7.167, 2.494, 11.863], [1.618, 2.688, 5.564], [0.97, 7.788, 8.767], [1.221, 6.168, 9.112], [0.539, 2.086, 10.559], [4.386, 8.223, 7.491], [0.112, 2.064, 12.138], [6.209, 0.022, 7.41], [9.896, 1.132, 9.854], [0.701, 8.116, 7.232], [10.209, 9.089, 5.214], [0.543, 3.649, 10.124], [3.663, 3.677, 11.447], [6.171, 10.5, 5.78], [0.667, 1.459, 7.67], [8.401, 6.402, 10.29], [7.19, 4.672, 13.068], [4.201, 7.386, 10.079], [5.818, 1.536, 5.319], [7.659, 10.104, 5.204], [1.819, 3.884, 7.92], [4.148, 8.184, 5.868], [5.887, 1.155, 8.52], [1.2, 8.951, 5.928], [4.926, 4.071, 5.766], [9.696, 1.158, 8.26], [5.078, 9.391, 5.279], [2.428, 2.037, 14.536], [6.647, 4.054, 11.67], [1.77, 10.483, 5.94], [5.759, 2.565, 7.729], [7.791, 6.065, 18.834], [4.298, 2.524, 23.371], [0.298, 9.528, 21.783], [3.525, 2.221, 19.298], [7.296, 1.262, 20.025], [2.658, 6.108, 19.511], [6.964, 7.774, 22.269], [1.561, 7.72, 20.11], [4.3, 6.023, 23.37], [3.155, 0.775, 23.793], [6.322, 5.164, 16.069], [5.597, 7.772, 23.741], [6.144, 2.568, 17.647], [0.3, 6.026, 21.783], [5.548, 9.526, 21.785], [9.235, 0.864, 14.454], [0.345, 4.274, 23.738], [8.074, 2.524, 21.98], [8.076, 6.024, 21.978], [0.891, 7.393, 16.502], [6.837, 7.972, 20.118], [0.842, 10.082, 13.164], [1.814, 4.382, 20.139], [8.259, 8.029, 18.461], [5.226, 0.483, 18.902], [3.073, 9.706, 19.086], [8.404, 4.274, 23.791], [5.889, 6.016, 19.652], [5.545, 2.525, 21.784], [3.156, 7.775, 23.792], [9.319, 9.695, 19.11], [10.213, 7.568, 18.141], [0.295, 2.523, 21.78], [9.549, 2.523, 23.368], [3.153, 4.275, 23.796], [0.204, 2.769, 15.882], [5.595, 4.273, 23.74], [9.552, 9.523, 23.371], [4.339, 5.026, 18.796], [9.549, 6.023, 23.368], [0.348, 0.775, 23.74], [6.234, 0.707, 16.905], [1.713, 4.274, 22.267], [2.826, 9.525, 21.981], [9.092, 1.206, 19.185], [5.548, 6.024, 21.783], [6.388, 9.72, 15.198], [6.767, 9.387, 17.772], [6.587, 4.173, 20.147], [8.406, 0.776, 23.795], [4.3, 9.524, 23.37], [6.963, 0.774, 22.27], [6.051, 1.674, 14.848], [0.888, 9.298, 19.084], [5.138, 8.963, 19.443], [4.185, 7.337, 20.111], [2.823, 2.525, 21.982], [2.827, 6.023, 21.981], [1.387, 2.731, 19.014], [5.596, 0.776, 23.742], [1.712, 0.774, 22.266], [6.131, 7.915, 16.143], [9.898, 2.944, 18.628], [8.075, 9.525, 21.987], [1.714, 7.774, 22.267], [0.684, 0.832, 19.75], [8.406, 7.771, 23.795], [0.347, 7.776, 23.739], [6.962, 4.274, 22.267], [8.035, 7.312, 16.507], [6.359, 3.779, 14.654], [5.601, 2.507, 19.574], [4.063, 2.098, 11.324], [2.323, 0.106, 15.367], [4.053, 5.434, 16.516], [8.314, 5.097, 17.035], [1.234, 9.289, 17.054], [1.956, 1.325, 17.477], [5.479, 0.176, 13.979], [5.406, 7.373, 17.961], [4.226, 0.313, 16.65], [8.492, 1.054, 17.12], [4.335, 3.924, 14.756], [2.211, 8.022, 11.959], [2.393, 6.66, 17.525], [1.861, 4.044, 17.51], [9.171, 1.986, 15.787], [8.142, 3.359, 15.559], [9.965, 0.648, 12.892], [3.877, 10.151, 13.967], [3.44, 0.733, 18.244], [1.924, 1.317, 10.248], [4.585, 7.125, 15.354], [8.859, 8.258, 11.017]]}, "structure_after_r2SCAN": {"cell_angstrom": [10.5, 10.5, 29.0], "elements": "Si O Si O O Si Si O Si O O O O Si O Si O O O O Si O Si O O Si Si Si O O O O Si O O Si O O O Si O O O Si O Si O O O O O O O Si Si O O O O O O O Si Si Si O Si O O Si O O O Hf O O O Hf Hf O Hf O O O O O O O O O O Hf O O O Hf O O O Hf O O O O O Hf O O O Hf O Hf O Hf Hf O Hf O O O O O Hf Hf O Hf Hf O O O Hf O Hf Hf O O Hf O O O Hf O Hf Hf O Gd Gd Gd O O Ge O O O O O O O Ge O Ge O Ge O O Gd", "tags": "0000110001101111111110100001111010101101010011010100110011100000000011001221112122121221222111111121221122212212212212111222111122122112212221111111111111111111111111", "positions_angstrom": [[4.75, 7.036, 8.551], [2.42, 5.132, 5.806], [0.911, 1.338, 6.07], [9.968, 1.146, 5.301], [8.579, 0.164, 11.865], [7.449, 5.711, 9.234], [4.015, 5.354, 6.183], [6.361, 6.863, 8.761], [9.177, 10.267, 5.734], [10.223, 8.388, 9.563], [6.103, 0.194, 12.281], [8.077, 5.046, 7.904], [2.641, 4.01, 12.575], [3.48, 0.928, 10.384], [6.817, 4.464, 10.085], [1.058, 8.42, 13.028], [3.086, 4.427, 10.101], [1.969, 4.824, 14.919], [4.359, 0.936, 9.032], [2.214, 8.668, 9.292], [1.665, 4.626, 9.334], [4.184, 5.686, 7.792], [3.087, 8.477, 10.639], [8.884, 2.545, 8.016], [4.571, 6.675, 5.395], [6.017, 2.934, 6.158], [1.333, 4.062, 6.399], [7.189, 1.004, 11.413], [1.409, 8.182, 14.599], [10.419, 5.64, 16.236], [3.657, 9.948, 10.994], [9.097, 10.41, 7.374], [2.841, 3.654, 14.137], [2.568, 8.235, 5.414], [5.1, 4.299, 11.91], [8.727, 3.839, 7.043], [10.142, 7.809, 12.634], [6.904, 0.903, 9.799], [7.56, 3.459, 5.954], [0.934, 4.374, 16.098], [10.188, 4.301, 6.406], [7.237, 2.552, 11.829], [1.618, 2.688, 5.564], [0.97, 7.788, 8.767], [1.248, 6.181, 9.094], [0.545, 2.123, 10.552], [4.386, 8.223, 7.491], [0.109, 2.13, 12.123], [6.209, 0.022, 7.41], [9.908, 1.15, 9.853], [0.701, 8.116, 7.232], [10.209, 9.089, 5.214], [0.567, 3.687, 10.12], [3.697, 3.716, 11.409], [6.171, 10.5, 5.78], [0.667, 1.459, 7.67], [8.431, 6.37, 10.274], [7.227, 4.785, 13.003], [4.2, 7.4, 10.066], [5.818, 1.536, 5.319], [7.659, 10.104, 5.204], [1.819, 3.884, 7.92], [4.148, 8.184, 5.868], [5.887, 1.155, 8.52], [1.2, 8.951, 5.928], [4.926, 4.071, 5.766], [9.696, 1.158, 8.26], [5.078, 9.391, 5.279], [2.396, 2.189, 14.448], [6.689, 4.099, 11.642], [1.77, 10.483, 5.94], [5.759, 2.565, 7.729], [7.775, 6.296, 18.735], [4.279, 2.743, 23.196], [0.278, 9.746, 21.608], [3.534, 2.456, 19.156], [7.291, 1.481, 19.86], [2.658, 6.325, 19.401], [6.945, 7.993, 22.093], [1.579, 7.931, 19.984], [4.281, 6.242, 23.195], [3.136, 0.994, 23.618], [6.364, 5.326, 15.98], [5.578, 7.991, 23.566], [6.149, 2.77, 17.5], [0.281, 6.245, 21.608], [5.529, 9.745, 21.61], [9.404, 0.875, 14.49], [0.326, 4.493, 23.563], [8.055, 2.743, 21.804], [8.057, 6.243, 21.803], [0.819, 7.59, 16.48], [6.818, 8.189, 19.974], [0.857, 10.106, 12.985], [1.807, 4.596, 19.984], [8.268, 8.242, 18.365], [5.228, 0.697, 18.798], [3.064, 9.913, 18.962], [8.385, 4.493, 23.616], [5.874, 6.237, 19.502], [5.526, 2.744, 21.609], [3.137, 7.994, 23.617], [9.321, 9.936, 18.98], [10.206, 7.741, 18.139], [0.276, 2.742, 21.605], [9.53, 2.742, 23.192], [3.134, 4.494, 23.62], [0.196, 2.98, 15.754], [5.576, 4.492, 23.565], [9.533, 9.742, 23.196], [4.32, 5.238, 18.691], [9.53, 6.242, 23.193], [0.329, 0.994, 23.565], [6.239, 0.886, 16.815], [1.694, 4.493, 22.092], [2.807, 9.744, 21.806], [9.108, 1.426, 19.103], [5.529, 6.242, 21.608], [6.407, 9.886, 15.122], [6.753, 9.565, 17.667], [6.578, 4.388, 19.982], [8.387, 0.995, 23.62], [4.281, 9.743, 23.194], [6.944, 0.993, 22.094], [6.045, 1.826, 14.755], [0.88, 9.521, 19.029], [5.129, 9.184, 19.322], [4.189, 7.564, 19.947], [2.804, 2.744, 21.807], [2.808, 6.242, 21.806], [1.404, 2.946, 18.882], [5.577, 0.995, 23.567], [1.693, 0.992, 22.091], [6.197, 8.066, 16.035], [9.906, 3.148, 18.47], [8.056, 9.744, 21.812], [1.696, 7.993, 22.092], [0.725, 1.058, 19.658], [8.387, 7.99, 23.619], [0.328, 7.994, 23.564], [6.943, 4.493, 22.092], [8.112, 7.498, 16.433], [6.352, 3.93, 14.594], [5.595, 2.736, 19.423], [4.068, 2.129, 11.304], [2.274, 0.247, 15.304], [4.048, 5.672, 16.389], [8.346, 5.19, 17.019], [1.16, 9.48, 17.009], [1.945, 1.523, 17.368], [5.449, 0.315, 13.924], [5.4, 7.542, 17.8], [4.238, 0.503, 16.546], [8.487, 1.243, 17.055], [4.332, 4.051, 14.698], [2.237, 8.005, 11.951], [2.357, 6.87, 17.432], [1.886, 4.22, 17.377], [9.198, 2.128, 15.705], [8.142, 3.463, 15.405], [9.99, 0.695, 12.862], [3.852, 10.285, 13.894], [3.44, 0.947, 18.131], [1.926, 1.354, 10.232], [4.678, 7.319, 15.169], [8.834, 8.251, 11.051]]}, "run_times": ["melt and quench of 2 cells with the learned potential PET-MAD, 64 runs (166 atoms): 2,104 to 4,694 s each on 4 vCPUs (AMD EPYC, Intel Xeon).", "r²SCAN relaxation in VASP, 128 runs (166 atoms): 551 to 18,823 s each on 16 vCPUs (AMD EPYC, Intel Xeon).", "HSE06 single point in VASP, 4 runs (166 atoms): 1,430 to 2,333 s each on 16 vCPUs (AMD EPYC, Intel Xeon)."]}